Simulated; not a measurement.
{"formula": "YRhSb", "space_group": "P-62m", "property": "electric field gradients and quadrupole couplings", "method": {"name": "r²SCAN", "program": "dft", "known_error": "In our tests on 74 crystals, 83 quadrupole couplings of various elements lay typically 10% from the measured ones, and within 25% four times in five, though small ones can be far off."}, "notes": ["The gradients are for atoms at rest. Vzz is the tensor's principal value of largest size. A coupling is the size of eQVzz/h, for the isotope's tabulated quadrupole moment Q (Stone, IAEA, INDC(NDS)-0833, 2021). A site's number counts its element's sites in the structure's order.", "Spin–orbit coupling is left out, which can move the gradients at and beside Sb. In our tests it moved some heavy elements' by next to nothing, and Bi's in Bi₂Se₃ by over half."], "caution": "Some of these results are doubtful; see the notes after them.", "structure": {"cell": {"a": 7.438, "c": 3.95}, "sites": [["Y", "3f", 0.3982, 0, 0], ["Rh", "1a", 0, 0, 0], ["Rh", "2d", "1/3", "2/3", 0.5], ["Sb", "3g", 0.7337, 0, 0.5]], "relaxed_in": "r²SCAN", "starting_structure": "a calculated one from the Open Quantum Materials Database"}, "values": {"sites": {"Y": {"Vzz_1e21_V_per_m2": -2.16, "asymmetry": 0.86}, "Rh1": {"Vzz_1e21_V_per_m2": 6.47, "asymmetry": 0.0}, "Rh2": {"Vzz_1e21_V_per_m2": 11.6, "asymmetry": 0.0}, "Sb": {"Vzz_1e21_V_per_m2": 10.2, "asymmetry": 0.88, "Vzz_axis": "at right angles to c", "isotope": "121Sb", "quadrupole_coupling_size_MHz": 133, "highest_NQR_line_MHz": 36.0}}}, "ground_state": {"method": "r²SCAN", "program": "dft", "energy_above_hull_meV_per_atom": 50, "magnetic_order": "none"}, "notes_on_the_results": {"notes": ["By Löwdin's projections, Sb's p orbital along the axis of Vzz holds 1.12 electrons, and the two across it 1.23 each on average. These counts move charge from anions to cations, so they compare only between sites with like neighbours, and to about 0.03 electron. In our tests an imbalance of under 0.2 electron followed the gradient poorly.", "At Y, Rh1 and Rh2, a coarser mesh of k-points may change the gradient by up to a quarter, or by 0.04 × 10²¹ V/m² where it is small.", "Where the asymmetry is near 1, Vzz's sign and axis say little.", "The remaining notes are on the crystal's structure and ground state.", "The crystal lies 50 meV per atom above another structure of this formula, one built by analogy with a form of TbRhSb, in space group Pnma."]}, "run_times": {"this_property": ["r²SCAN single point with electric field gradients (9 atoms, 2,541 k-points): 19 s on 16 vCPUs (AMD EPYC).", "r²SCAN single point with electric field gradients (9 atoms, 1,296 k-points): 43 s on 4 vCPUs (AMD EPYC).", "r²SCAN single point (9 atoms, 637 k-points): 32 s on 4 vCPUs (AMD EPYC).", "Together these used 10 vCPU-minutes."]}}